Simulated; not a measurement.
{"formula": "Ca2NbO3N", "space_group": "Cmc2_1", "property": "electric field gradients and quadrupole couplings", "method": {"name": "r²SCAN", "program": "dft", "known_error": "In our tests on 74 crystals, 83 quadrupole couplings of various elements lay typically 10% from the measured ones, and within 25% four times in five, though small ones can be far off."}, "notes": ["The gradients are for atoms at rest. Vzz is the tensor's principal value of largest size. A coupling is the size of eQVzz/h, for the isotope's tabulated quadrupole moment Q (Stone, IAEA, INDC(NDS)-0833, 2021). A site's number counts its element's sites in the structure's order.", "The remaining notes are on the crystal's structure and ground state.", "In a wide-gap oxide of Ti, V, Nb, Ta, Mo or W, the gap in r²SCAN is typically 0 to 15% below the measured edge of absorption, by our tests."], "structure": {"cell": {"a": 11.104, "b": 6.1, "c": 5.836}, "sites": [["Ca", "8b", 0.148, 0.155, 0], ["Nb", "4a", 0, 0.3088, 0.4592], ["O", "4a", 0, 0.08, 0.7026], ["O", "8b", 0.1695, 0.2167, 0.398], ["N", "4a", 0, 0.4299, 0.1207]], "relaxed_in": "r²SCAN", "starting_structure": "a guess, made by putting other elements into another crystal's structure, and relaxing or resizing it with learned potentials"}, "values": {"sites": {"Ca": {"Vzz_1e21_V_per_m2": 3.57, "asymmetry": 0.31, "isotope": "43Ca", "quadrupole_coupling_size_MHz": 3.52, "highest_NQR_line_MHz": 0.746}, "Nb": {"Vzz_1e21_V_per_m2": 7.54, "asymmetry": 0.04, "Vzz_axis": "towards a neighbouring N", "isotope": "93Nb", "quadrupole_coupling_size_MHz": 58.4, "highest_NQR_line_MHz": 9.72}, "O1": {"Vzz_1e21_V_per_m2": 1.62, "asymmetry": 0.6, "isotope": "17O", "quadrupole_coupling_size_MHz": 1.0, "highest_NQR_line_MHz": 0.283}, "O2": {"Vzz_1e21_V_per_m2": 2.02, "asymmetry": 0.38, "isotope": "17O", "quadrupole_coupling_size_MHz": 1.25, "highest_NQR_line_MHz": 0.366}, "N": {"Vzz_1e21_V_per_m2": -1.12, "asymmetry": 0.19, "isotope": "14N", "quadrupole_coupling_size_MHz": 0.555, "highest_NQR_line_MHz": 0.443}}}, "ground_state": {"method": "r²SCAN", "program": "dft", "energy_above_hull_meV_per_atom": 2, "magnetic_order": "none"}, "notes_on_the_results": {"notes": ["Among the atoms of Nb, Vzz lies along 2 different directions.", "By Löwdin's projections, Nb's d orbitals hold 3.26 electrons, and dxy + dx²−y² − (dxz + dyz)/2 − dz² is −0.26, with z along the axis of Vzz. These counts move charge from anions to cations, so they compare only between sites with like neighbours, and to about 0.03 electron. A positive imbalance makes Vzz more positive, but uneven p orbitals, which aren't counted, often outweigh it."]}, "run_times": {"this_property": ["r²SCAN single point with electric field gradients (14 atoms, 200 k-points): 17 s on 4 vCPUs (AMD EPYC).", "r²SCAN single point (14 atoms, 200 k-points): 25 s on 4 vCPUs (AMD EPYC).", "Together these used 2.8 vCPU-minutes."]}}